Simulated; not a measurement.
{"formula": "K4AgBr5", "space_group": "I4", "property": "spin–orbit splittings at the band edges", "method": {"name": "r²SCAN with spin–orbit coupling", "program": "dft", "known_error": "In our tests on 11 semiconductors with no atom heavier than tellurium, r²SCAN's split-off energies were typically 5% under the measured ones (in Carrier and Wei, arXiv:cond-mat/0403409), while its gaps are usually too narrow, and its spin splittings have had only one test against measurement (Sakano et al., arXiv:1205.3005)."}, "notes": ["The bands, and so the gap, were made self-consistent with spin–orbit coupling, with no atom moved.", "Coordinates of k are in the reciprocal axes of the conventional cell.", "The remaining notes are on the crystal's structure and ground state.", "r²SCAN+rVV10 puts Cu's and Ag's filled d levels too high, so such a compound's gap is typically 1 to 2 eV too narrow, and can close."], "values": {"r²SCAN_gap_without_the_coupling_eV": 3.4, "r²SCAN_gap_with_the_coupling_eV": 3.38, "valence_top_at": "zone-boundary point k = (0.5, 0.5, 0.5)", "conduction_bottom_at": "Γ", "valence_spin_splitting_meV": 0, "conduction_spin_splitting_meV": 0, "conduction_spin_splitting_coefficient_α_eV_Å": "under 0.05"}, "structure": {"cell": {"a": 10.019, "c": 6.46}, "sites": [["K", "8c", 0.0933, 0.2992, 0], ["Ag", "2a", 0, 0, 0.454], ["Br", "2a", 0, 0, 0.0157], ["Br", "8c", 0.0916, 0.2767, 0.5008]], "relaxed_in": "r²SCAN+rVV10", "starting_structure": "a calculated one from the Alexandria database"}, "ground_state": {"method": "r²SCAN+rVV10", "program": "dft", "energy_above_hull_meV_per_atom": 30, "magnetic_order": "none"}, "notes_on_the_results": {"notes": ["Without the coupling, neither edge is a threefold level that lies clear of the other bands, so no split-off energy is given.", "Spins at the valence edge: the band's two branches lie within 1 meV of each other. The edge is a valley away from the k-points at which time reversal makes them meet, so it has no linear coefficient.", "Spins at the conduction edge: the band's two branches lie within 1 meV of each other. Near Γ they have no splitting that is linear in k, or one with a coefficient under 0.05 eV Å. The fit gives about 0.008, which is too small to be resolved here."]}, "run_times": {"this_property": ["r²SCAN single point, 2 runs (10 atoms): 8 s (32 k-points) and 18 s (160 k-points) on 4 vCPUs (Intel Xeon).", "r²SCAN single point with band energies, 2 runs (10 atoms, 32 k-points): 18 s (bands at 29 k-points) and 24 s (bands at 37 k-points) on 4 vCPUs (Intel Xeon).", "r²SCAN+SOC single point with band energies (10 atoms, 32 k-points, with a search for the band edges over many further k-points): 55 s on 16 vCPUs (Intel Xeon).", "Together these used 19 vCPU-minutes."]}}